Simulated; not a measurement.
{"material": "amorphous SiO₂/largely crystalline HfO₂ with an oxide layer of 50% Hg and 50% La", "family": "dipole layers between amorphous silica and largely crystalline hafnia", "design": {"dopant": "La", "codopant": "Hg", "share": 50}, "added_cations_1e14_per_cm2": {"Hg": 3.63, "La": 3.63}, "method": "Learned potentials made this structure. NEP89 quenched the two films, and PET-MAD relaxed them, and then, with every mass set to 25 u, melted the middle of the stack at 5000 K, held it at 3200 K for 4.5 ps, cooled it to 1400 K in 9 ps and then to 100 K, and relaxed it. r²SCAN at 500 eV (PAW, Γ point, dipole correction) then relaxed it for up to 12 steps, towards 0.12 eV/Å. Atoms tagged 0 stayed where the potentials put them, and those tagged 2 moved as one body. The undoped stacks' and crystalline oxides' values were calculated beforehand in the DFT code, with the same PAW files. A threshold shift is the vacuum step of a blank, which is the same stack with a layer of HfO₂, less this stack's.", "check_against_measurements": "This method missed its check: for six elements, differences between mean shifts were 0.32 V off, where 0.25 was allowed and predicting no change gives 0.44. That supports a large change's direction, and not its size. The other quantities are unchecked. No measured shift was compared for Hg.", "limits": "There is no silicon channel, gate metal or fixed charge, and the layer was put at the interface by hand. The potentials have no explicit long-range electrostatics. PET-MAD's energies favour large dipoles more than r²SCAN's do, so it probably exaggerates differences between layers. The slab's free faces can set its gap. The melt's height is fixed by an assumed volume for each oxide, which the added thickness mostly repeats.", "note": "This is one small glass. Its step scatters from glass to glass by 0.6 to 1.2 V, depending on the layer, so only the mean of many is a prediction. A state's shares are as the DFT code divides it among the atoms, and another division would give other shares.", "zero_of_the_shifts": "The blank only adds HfO₂ to HfO₂, which should shift nothing, yet its vacuum step lies 0.26 ± 0.05 V from that of the stack with no layer, for an unknown cause. So the zero of these shifts is unsure by about that much, and those from the blank were mostly more negative than the measured ones.", "left_out_of_the_mean_because": "the gap was under 0.2 eV", "r2SCAN": {"vacuum_step_hafnia_less_silica_eV": -0.43, "slab_gap_eV": 0.014, "highest_filled_state_shares": {"O": 0.77, "Si": 0.0, "Hf": 0.03, "La": 0.01, "Hg": 0.18}, "lowest_empty_state_shares": {"O": 0.93, "Si": 0.0, "Hf": 0.03, "La": 0.02, "Hg": 0.03}, "threshold_shift_V": -1.09, "largest_force_left_eV_per_angstrom": 0.083, "dopants": {"Hg": {"effective_coordination_number": 4.85, "oxygen_bond_angstrom": 2.539, "share_of_its_oxygens_on_Si": 0.78, "share_of_its_oxygens_on_Hf": 0.22}, "La": {"effective_coordination_number": 6.1, "oxygen_bond_angstrom": 2.464, "share_of_its_oxygens_on_Si": 0.33, "share_of_its_oxygens_on_Hf": 0.76}}, "Si_O_Si_bridges": 43, "oxygens_on_one_Si": 10, "O_O_bonds": 1}, "structure_from_the_learned_potentials": {"cell_angstrom": [10.5, 10.5, 30.0], "elements": "O Si O Si O O O Si O O Si Si O O Si Si O Si O Si O O O O O O Si O O Si Si O Si O O O O O O O O O Si O Si Si Si Si O O O O O O O O Si Si O O O O Si Si O O Si O O O O Si O O Hf O Hf O O O O O O O Hf Hf O Hf O O O O O O O O O O O Hf O Hf O O O Hf Hf O Hf O Hf O O O O Hf O O O O O Hf Hf Hf O Hf O Hf O O O O O Hf Hf O Hf Hf Hf O Hf O Hf O O La Hg Hg O O O O Hg O O O O La Hg O La La", "tags": "100110101110011100010110001110011100100000011001011110001000101100111110121121111111111222122111222222212111222122212121222111112221211222211122111111111111111111", "positions_angstrom": [[6.566, 7.092, 15.399], [8.084, 5.656, 6.899], [2.458, 1.23, 8.095], [0.307, 1.748, 12.666], [4.158, 6.2, 10.227], [4.621, 7.228, 5.804], [2.377, 3.079, 10.153], [8.967, 0.831, 7.483], [3.82, 7.458, 12.448], [5.954, 8.687, 11.132], [2.856, 3.291, 11.674], [7.81, 8.662, 7.101], [7.625, 8.585, 8.734], [8.005, 6.535, 10.835], [3.153, 6.348, 11.492], [6.786, 9.365, 9.909], [8.011, 5.58, 8.528], [2.859, 3.557, 6.066], [8.404, 7.239, 6.572], [7.177, 5.629, 11.934], [5.014, 1.647, 7.542], [8.681, 4.769, 17.946], [9.702, 2.904, 12.821], [6.356, 9.006, 6.469], [0.539, 3.223, 8.264], [4.599, 8.04, 8.267], [5.922, 2.81, 11.483], [9.59, 4.582, 10.77], [6.708, 2.705, 18.722], [5.016, 5.669, 6.218], [3.93, 6.607, 8.694], [8.022, 10.224, 10.615], [1.232, 7.341, 9.527], [6.366, 4.381, 11.308], [9.648, 1.973, 6.535], [4.716, 5.544, 7.796], [10.373, 0.916, 11.336], [10.43, 6.488, 9.251], [6.643, 5.344, 6.134], [5.637, 10.237, 9.057], [2.336, 6.854, 8.452], [2.965, 3.714, 7.678], [6.07, 1.26, 8.689], [6.727, 2.013, 12.574], [5.373, 7.969, 12.484], [10.417, 3.417, 6.745], [4.815, 8.59, 6.738], [10.247, 10.115, 14.887], [9.85, 0.458, 8.778], [10.378, 8.985, 10.357], [8.746, 9.774, 14.505], [1.772, 2.487, 12.57], [1.753, 6.999, 11.02], [3.967, 4.629, 5.471], [7.546, 1.38, 8.042], [0.984, 8.976, 9.343], [5.457, 8.233, 15.402], [3.644, 0.997, 6.953], [3.87, 9.921, 6.523], [9.304, 4.615, 6.514], [4.333, 2.741, 11.91], [1.226, 3.705, 5.762], [9.041, 5.8, 9.796], [9.644, 4.464, 12.432], [8.76, 9.914, 6.696], [3.258, 1.998, 5.706], [9.609, 10.463, 10.284], [5.472, 8.887, 13.816], [5.987, 2.211, 9.968], [8.263, 5.088, 12.999], [0.351, 0.857, 13.983], [2.073, 2.758, 8.63], [6.182, 6.605, 12.696], [3.26, 9.157, 22.707], [7.429, 5.929, 16.764], [6.288, 0.105, 18.794], [1.508, 8.043, 22.992], [10.312, 8.411, 18.509], [1.417, 0.636, 19.381], [4.963, 2.563, 20.783], [7.169, 7.255, 18.364], [5.36, 1.677, 15.934], [9.293, 6.612, 16.238], [0.386, 5.206, 13.15], [3.1, 1.446, 20.367], [3.442, 8.606, 20.131], [8.098, 1.111, 16.504], [10.259, 0.13, 24.095], [8.507, 4.227, 24.521], [5.006, 4.227, 24.529], [1.563, 8.209, 20.868], [8.51, 1.421, 24.47], [1.51, 9.481, 24.519], [5.171, 7.919, 20.852], [3.215, 7.042, 18.858], [5.462, 5.189, 17.44], [10.258, 9.157, 22.706], [8.507, 9.479, 24.521], [5.008, 6.67, 24.472], [3.26, 5.377, 24.097], [10.255, 1.38, 22.511], [3.26, 0.126, 24.098], [1.505, 6.671, 24.464], [3.142, 4.284, 18.175], [1.504, 1.423, 24.468], [8.163, 2.862, 17.381], [0.024, 5.447, 17.289], [9.928, 2.366, 18.422], [6.758, 0.128, 24.098], [3.261, 3.907, 22.707], [8.506, 2.792, 22.995], [0.044, 10.46, 16.452], [6.754, 3.908, 22.708], [3.26, 1.38, 22.515], [5.009, 9.478, 24.525], [4.956, 3.785, 18.991], [6.753, 6.631, 22.516], [3.621, 9.431, 18.334], [6.756, 9.159, 22.705], [4.158, 10.378, 20.655], [10.258, 6.629, 22.511], [8.507, 8.043, 22.995], [6.757, 5.376, 24.099], [10.403, 7.345, 20.139], [1.699, 6.389, 16.511], [10.207, 1.588, 20.242], [3.88, 1.888, 18.524], [4.714, 0.368, 17.363], [1.511, 4.229, 24.521], [3.259, 6.63, 22.514], [5.012, 1.421, 24.474], [1.45, 2.611, 20.934], [8.51, 6.668, 24.465], [3.554, 6.043, 17.304], [6.687, 6.817, 20.272], [10.259, 3.905, 22.706], [5.008, 8.04, 22.996], [1.51, 2.791, 22.994], [10.259, 5.377, 24.094], [8.505, 7.631, 20.838], [6.908, 1.31, 20.296], [8.468, 2.573, 20.897], [5.007, 2.79, 22.998], [6.757, 1.382, 22.514], [0.366, 5.725, 19.23], [8.293, 9.569, 17.801], [2.417, 4.23, 14.955], [0.306, 7.036, 13.961], [8.666, 0.228, 19.917], [0.777, 8.843, 14.649], [2.896, 0.359, 16.367], [5.947, 9.539, 16.231], [5.021, 3.767, 15.384], [0.565, 3.822, 16.208], [4.053, 7.638, 15.93], [2.899, 4.872, 12.096], [7.285, 3.991, 15.905], [6.929, 0.731, 14.495], [3.071, 10.274, 11.183], [5.785, 5.126, 20.148], [1.524, 1.923, 17.266], [1.779, 8.855, 16.997]]}, "structure_after_r2SCAN": {"cell_angstrom": [10.5, 10.5, 30.0], "elements": "O Si O Si O O O Si O O Si Si O O Si Si O Si O Si O O O O O O Si O O Si Si O Si O O O O O O O O O Si O Si Si Si Si O O O O O O O O Si Si O O O O Si Si O O Si O O O O Si O O Hf O Hf O O O O O O O Hf Hf O Hf O O O O O O O O O O O Hf O Hf O O O Hf Hf O Hf O Hf O O O O Hf O O O O O Hf Hf Hf O Hf O Hf O O O O O Hf Hf O Hf Hf Hf O Hf O Hf O O La Hg Hg O O O O Hg O O O O La Hg O La La", "tags": "100110101110011100010110001110011100100000011001011110001000101100111110121121111111111222122111222222212111222122212121222111112221211222211122111111111111111111", "positions_angstrom": [[6.791, 7.169, 15.294], [8.084, 5.656, 6.899], [2.458, 1.23, 8.095], [0.369, 1.783, 12.628], [4.173, 6.227, 10.228], [4.621, 7.228, 5.804], [2.412, 3.122, 10.133], [8.967, 0.831, 7.483], [3.842, 7.496, 12.457], [5.971, 8.669, 11.102], [2.901, 3.339, 11.649], [7.81, 8.662, 7.101], [7.625, 8.585, 8.734], [8.035, 6.555, 10.837], [3.172, 6.389, 11.494], [6.798, 9.374, 9.899], [8.011, 5.58, 8.528], [2.859, 3.557, 6.066], [8.404, 7.239, 6.572], [7.194, 5.633, 11.912], [5.014, 1.647, 7.542], [8.9, 4.818, 17.818], [9.736, 2.907, 12.816], [6.356, 9.006, 6.469], [0.539, 3.223, 8.264], [4.599, 8.04, 8.267], [5.95, 2.839, 11.452], [9.565, 4.552, 10.742], [6.97, 2.784, 18.585], [5.016, 5.669, 6.218], [3.93, 6.607, 8.694], [8.033, 10.231, 10.621], [1.232, 7.342, 9.526], [6.39, 4.401, 11.252], [9.648, 1.973, 6.535], [4.716, 5.544, 7.796], [10.399, 0.924, 11.325], [10.43, 6.488, 9.251], [6.643, 5.344, 6.134], [5.637, 10.237, 9.057], [2.336, 6.854, 8.452], [2.965, 3.714, 7.678], [6.07, 1.26, 8.689], [6.773, 2.048, 12.539], [5.406, 7.971, 12.459], [10.417, 3.417, 6.745], [4.815, 8.59, 6.738], [10.449, 10.114, 14.808], [9.85, 0.458, 8.778], [10.374, 8.977, 10.358], [8.956, 9.752, 14.403], [1.811, 2.54, 12.528], [1.769, 7.023, 11.018], [3.967, 4.629, 5.471], [7.546, 1.38, 8.042], [0.984, 8.976, 9.343], [5.665, 8.287, 15.343], [3.644, 0.997, 6.953], [3.87, 9.921, 6.523], [9.304, 4.615, 6.514], [4.37, 2.785, 11.897], [1.226, 3.705, 5.762], [9.043, 5.795, 9.791], [9.646, 4.466, 12.407], [8.76, 9.914, 6.696], [3.258, 1.998, 5.706], [9.624, 10.466, 10.284], [5.587, 8.925, 13.763], [5.994, 2.221, 9.953], [8.256, 5.064, 12.981], [0.505, 0.89, 13.94], [2.073, 2.758, 8.63], [6.176, 6.589, 12.672], [3.529, 9.302, 22.578], [7.654, 6.016, 16.66], [6.548, 0.198, 18.746], [1.777, 8.188, 22.864], [10.586, 8.405, 18.402], [1.662, 0.768, 19.247], [5.233, 2.652, 20.65], [7.4, 7.345, 18.249], [5.723, 1.763, 15.936], [9.513, 6.677, 16.126], [0.385, 5.241, 13.066], [3.321, 1.611, 20.242], [3.669, 8.633, 20.091], [8.306, 1.146, 16.347], [10.528, 0.275, 23.966], [8.776, 4.373, 24.392], [5.275, 4.372, 24.4], [1.792, 8.302, 20.765], [8.779, 1.567, 24.341], [1.78, 9.627, 24.39], [5.44, 8.027, 20.723], [3.344, 7.198, 18.69], [5.679, 5.258, 17.307], [10.527, 9.302, 22.577], [8.776, 9.624, 24.392], [5.277, 6.815, 24.343], [3.529, 5.522, 23.968], [10.524, 1.525, 22.382], [3.529, 0.272, 23.969], [1.774, 6.816, 24.335], [3.379, 4.406, 18.179], [1.773, 1.568, 24.339], [8.395, 2.93, 17.23], [0.244, 5.524, 17.188], [10.139, 2.421, 18.265], [7.028, 0.273, 23.969], [3.53, 4.053, 22.578], [8.776, 2.937, 22.866], [0.243, 10.484, 16.374], [7.023, 4.053, 22.579], [3.529, 1.526, 22.386], [5.278, 9.623, 24.396], [5.234, 3.874, 18.88], [7.022, 6.776, 22.387], [3.911, 9.454, 18.283], [7.025, 9.304, 22.576], [4.308, 10.467, 20.479], [10.527, 6.775, 22.382], [8.776, 8.188, 22.866], [7.026, 5.522, 23.97], [10.664, 7.364, 20.064], [1.93, 6.432, 16.384], [10.46, 1.727, 20.127], [4.112, 1.99, 18.388], [5.01, 0.448, 17.332], [1.78, 4.374, 24.392], [3.528, 6.776, 22.385], [5.281, 1.566, 24.345], [1.703, 2.76, 20.796], [8.779, 6.814, 24.336], [3.77, 6.088, 17.202], [6.957, 6.916, 20.18], [10.528, 4.051, 22.577], [5.277, 8.185, 22.867], [1.779, 2.937, 22.865], [10.528, 5.522, 23.965], [8.769, 7.758, 20.688], [7.199, 1.453, 20.21], [8.737, 2.734, 20.754], [5.276, 2.935, 22.869], [7.026, 1.528, 22.385], [0.579, 5.737, 19.141], [8.554, 9.596, 17.797], [2.68, 4.269, 14.91], [0.413, 7.062, 13.891], [8.938, 0.351, 19.845], [0.988, 8.857, 14.572], [3.225, 0.402, 16.274], [6.17, 9.594, 16.164], [5.327, 3.852, 15.188], [0.79, 3.889, 16.108], [4.271, 7.7, 15.884], [2.94, 4.911, 12.096], [7.507, 4.073, 15.771], [7.118, 0.662, 14.343], [3.096, 10.306, 11.246], [6.057, 5.226, 20.018], [1.739, 1.979, 17.14], [2.022, 8.882, 16.904]]}, "run_times": ["melt and quench of 2 cells with the learned potential PET-MAD, 64 runs (162 atoms): 2,483 to 5,645 s each on 4 vCPUs (AMD EPYC, Intel Xeon).", "r²SCAN relaxation, 117 runs (162 atoms): 129 to 1,489 s each on 16 vCPUs (AMD EPYC, Intel Xeon).", "HSE06 single point, 3 runs (162 atoms): 426 to 849 s each on 16 vCPUs (AMD EPYC, Intel Xeon)."]}